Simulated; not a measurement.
{"capacitor": "A film of tetragonal (P4mm) KNbO₃ (001), 17 cation planes thick, ending in NbO₂, at the polar bulk's lattice, between Ag(001) electrodes", "model": "It's a periodic stack at 0 K, which starts as one domain with abrupt, coherent interfaces, though the search may move their outermost anions. One slab of the electrode joins the film's top to the next image's bottom, which shorts the capacitor. The cell's area is 15.8 Å², each plane has 1 of the film's cations, and the electrodes are strained onto it. All but three planes at each face of the film move sideways as one, so in its middle the octahedra can't tilt, nor the film polarise in its plane. Each electrode is centred on the fourfold axis of a simple perovskite's cell, and the stack is held to whatever symmetry it has.", "method": "Plane-wave PAW DFT in VASP 6.6.1 at 520 eV, with 6 irreducible k-points, Gaussian smearing of 0.15 eV and no spin. For each face the learned potential PET-MAD proposed structures, from the registries that keep a simple perovskite's fourfold axis, at one orientation of the electrode. Where it found several low ones, they were ranked by three DFT steps each, in a film of 9 cation planes whose middle was held as in the bulk. The whole stack's atoms and its third cell vector were then relaxed in r²SCAN+rVV10, with PET-MAD proposing the steps. Every other method is a single point on that structure. A barrier is the distance from the Fermi level to the film's band edge, extrapolated to its outermost cations along the straight line of the electrostatic potential at its middle's atoms, whose slope is the field. In a polar (001) fluorite that line is fitted with a tail from each face, which falls to 31% a plane, so its field is the one that the middle would have without the faces' distortions. r²SCAN+rVV10's edges are those of a crystal that repeats the film's middle, on a Γ-centred mesh and without spin–orbit coupling. Each other method's edges are those, moved by its difference from r²SCAN+rVV10 in the bulk. r²SCAN+rVV10, PBEsol, LDA and RPBE, whose gaps are too small, are each self-consistent in the whole stack, as is TASK, whose gap is wider. The values with HSE06's edges keep r²SCAN+rVV10's potential and Fermi level in the stack. The polarisation is the Berry phase of the crystal that repeats the middle, and the displacement field adds the electrons' response to the film's field, by PBEsol's optical permittivity. A layer's offset is null where it lacks a fifth or more of the bulk's anions. A contact is a pair within 1.2 times the sum of its covalent radii, and isn't a bond where anions lie between two metals.", "known_errors": "These ideal interfaces miss our marks against measured ones, which are rough, oxidised and full of defects. Our 52 barriers with HSE06's edges are a mean of 0.6 eV (28%) off, counting three that we couldn't calculate as wholly wrong, and their changes between electrodes 0.47 eV (94%), with 71% of signs right. In GaN the Fermi level always came out too near the valence band, by up to 1.2 eV. In our own tests, HSE06 in the whole stack differed from its edges alone by a mean of 0.15 eV, and by up to 0.7 (25%). An electrode twice as thick moved two stacks' barriers by up to 0.07 eV (3%), and Quantum ESPRESSO matched VASP's PBEsol barriers to a mean of 0.01 eV (under 1%). The barriers' changes on switching also miss our mark. Eight are a mean of 0.7 eV (130%) from measured ones, which is worse than guessing no change. SrRuO₃'s screening length on BaTiO₃ is 2.1 and 3.4 times two measured ones. An electrode twice as thick moved two stacks' changes by 0.05 eV (14 and 10%). Faces of nearly the same energy can have very different barriers, and the search can miss a lower one. Between HfO₂, Hf₀.₅Zr₀.₅O₂ and ZrO₂ on one electrode, beyond the usual shift between those films, 30% of the barriers differed by over 0.25 eV (14% of their mean), and the worst by 2.5 eV, which can reverse the change on switching. So such a difference may come from the face that was found, and not from the film or electrode.", "numerical_checks": "The relaxation took 32 DFT points, and left a largest force of 0.004 eV/Å. A single point with spin ended with moments of up to 0.12 µB, on Nb, and an energy 0.011 eV a cell lower. A finer k-mesh moves PBEsol's barriers by up to 0.060 eV (3.9% of its gap), and the voltage across the film from 0.016 to 0.010 V. Spin moves r²SCAN+rVV10's barriers by up to 0.003 eV (0.1% of its gap), and the voltage across the film from 0.016 to 0.016 V.", "doubts": ["Some of these results are doubtful; see the notes after them."], "the_film's_bulk": {"lattice": "stress-free", "atoms_in_its_cell": 5, "that_cell's_r²SCAN+rVV10_edges_A": [3.97, 3.97, 4.063], "angles_deg": [90.0, 90.0, 90.0], "gaps_eV": {"r²SCAN+rVV10": 1.98, "PBEsol": 1.55, "LDA": 1.53, "RPBE": 1.64, "TASK": 2.44, "HSE06": 2.91}, "the_polar_phase's_r²SCAN+rVV10_polarisation_across_the_film_uC_per_cm2": 37.8, "its_PBEsol_optical_permittivity": 5.02}, "the_electrodes": {"crystal": "fcc Ag", "face": "Ag(001)", "r²SCAN+rVV10_bulk_a_b_c_A": [4.084, 4.084, 4.084], "principal_strains_to_fit_the_film_percent": [-2.8, -2.8], "atomic_planes": 5, "atoms_in_its_first_plane": {"Ag": 2}}, "polarised_upwards": {"outcome": "Its polar displacements reverse part of the way across, and point inwards on both sides, so its polarisation and field are only means over two opposed domains.", "between_the_outermost_cation_planes_A": 32.19, "barriers_at_the_bottom_and_top_eV": {"HSE06's edges on r²SCAN+rVV10's line-up": {"for_electrons": [-0.25, -0.24], "for_holes": [3.1, 3.09]}, "r²SCAN+rVV10": {"for_electrons": [-0.48, -0.46], "for_holes": [2.4, 2.38]}, "PBEsol": {"for_electrons": [-0.51, -0.49], "for_holes": [2.0, 1.98]}, "LDA": {"for_electrons": [-0.51, -0.5], "for_holes": [1.98, 1.96]}, "RPBE": {"for_electrons": [-0.49, -0.48], "for_holes": [2.08, 2.06]}, "TASK": {"for_electrons": [-0.45, -0.43], "for_holes": [2.83, 2.82]}, "PBEsol_on_a_finer_k-mesh": {"for_electrons": [-0.45, -0.44], "for_holes": [1.94, 1.93]}, "r²SCAN+rVV10_with_spin": {"for_electrons": [-0.47, -0.46], "for_holes": [2.39, 2.38]}}, "r²SCAN+rVV10_in_the_middle": {"upward_polarisation_of_its_structure_at_no_field_uC_per_cm2": 1.1, "upward_displacement_field_uC_per_cm2": 1.1, "strain_across_the_film_percent": -0.9}, "r²SCAN+rVV10_cation_planes_from_the_bottom": {"height_A": [0.0, 1.96, 4.09, 6.05, 8.14, 10.1, 12.15, 14.11, 16.11, 18.1, 20.07, 22.11, 24.07, 26.15, 28.11, 30.23, 32.19], "cations'_offset_above_their_layer's_anions_A": [0.24, 0.14, 0.2, 0.11, 0.15, 0.08, 0.09, 0.03, 0.01, -0.03, -0.08, -0.07, -0.14, -0.11, -0.2, -0.13, -0.23], "that_offset_in_the_bulk_A": [0.16, 0.11, 0.16, 0.11, 0.16, 0.11, 0.16, 0.11, 0.16, 0.11, 0.16, 0.11, 0.16, 0.11, 0.16, 0.11, 0.16], "states_at_the_Fermi_level_per_eV_and_cation": [0.56, 0.0071, 0.48, 0.0064, 0.53, 0.0083, 0.76, 0.012, 1.0, 0.012, 0.81, 0.0088, 0.56, 0.0067, 0.49, 0.0073, 0.57], "cations'_mean_Bader_charge_e": [2.68, 0.83, 2.8, 0.83, 2.82, 0.83, 2.81, 0.83, 2.8, 0.83, 2.81, 0.83, 2.81, 0.83, 2.8, 0.83, 2.68]}, "r²SCAN+rVV10_interfaces": {"bottom": {"outermost_cations_to_the_electrode's_first_plane_A": 2.71, "that_plane's_buckling_A": 0.0, "outermost_non-metals'_heights_beyond_those_cations_A": {"O": [0.24, 0.24]}, "contacts_from_the_film_to_the_electrode": [{"pair": "O–Ag", "per_nm2": 12.7, "shortest_and_mean_A": [2.47, 2.47]}, {"pair": "Nb–Ag", "per_nm2": 25.4, "shortest_and_mean_A": [3.36, 3.36]}], "Bader_charge_of_the_electrode's_nearer_half_e_per_nm2": 0.64, "outermost_non-metals'_mean_Bader_charges_e": {"O": -1.22}, "search": "PET-MAD relaxed 4 structures, and DFT tried 2. In J/m² over the chosen one, as the mean of both polarities, they had 0.00, 0.34 in r²SCAN+rVV10, roughly, and 0.00, 0.23 on PET-MAD."}, "top": {"outermost_cations_to_the_electrode's_first_plane_A": 2.7, "that_plane's_buckling_A": 0.0, "outermost_non-metals'_heights_beyond_those_cations_A": {"O": [0.23, 0.23]}, "contacts_from_the_film_to_the_electrode": [{"pair": "O–Ag", "per_nm2": 12.7, "shortest_and_mean_A": [2.46, 2.46]}, {"pair": "Nb–Ag", "per_nm2": 25.4, "shortest_and_mean_A": [3.35, 3.35]}], "Bader_charge_of_the_electrode's_nearer_half_e_per_nm2": 0.63, "outermost_non-metals'_mean_Bader_charges_e": {"O": -1.21}, "search": "PET-MAD relaxed 4 structures, and DFT tried 2. In J/m² over the chosen one, as the mean of both polarities, they had 0.00, 0.34 in r²SCAN+rVV10, roughly, and 0.00, 0.23 on PET-MAD."}}, "r²SCAN+rVV10_structure": {"formula": "Nb9O26K8Ag10", "cell_A": [[3.97, 0.0, 0.0], [0.0, 3.97, 0.0], [0.0, 0.0, 45.957]], "atoms_x_y_z_A": "Ag 0.00 0.00 -4.79; Ag 1.98 1.98 -4.77; Ag 1.98 0.00 -2.71; Ag 0.00 1.98 -2.71; O 1.98 0.00 -0.24; O 0.00 1.98 -0.24; Nb 1.98 1.98 0.00; O 1.98 1.98 1.82; K 0.00 0.00 1.96; O 1.98 0.00 3.89; O 0.00 1.98 3.89; Nb 1.98 1.98 4.09; O 1.98 1.98 5.94; K 0.00 0.00 6.05; O 1.98 0.00 7.99; O 0.00 1.98 7.99; Nb 1.98 1.98 8.14; O 1.98 1.98 10.02; K 0.00 0.00 10.10; O 1.98 0.00 12.06; O 0.00 1.98 12.06; Nb 1.98 1.98 12.15; O 1.98 1.98 14.08; K 0.00 0.00 14.11; O 1.98 0.00 16.10; O 0.00 1.98 16.10; Nb 1.98 1.98 16.11; K 0.00 0.00 18.10; O 1.98 1.98 18.13; Nb 1.98 1.98 20.07; O 1.98 0.00 20.15; O 0.00 1.98 20.15; K 0.00 0.00 22.11; O 1.98 1.98 22.19; Nb 1.98 1.98 24.07; O 1.98 0.00 24.21; O 0.00 1.98 24.21; K 0.00 0.00 26.15; O 1.98 1.98 26.26; Nb 1.98 1.98 28.11; O 1.98 0.00 28.30; O 0.00 1.98 28.30; K 0.00 0.00 30.23; O 1.98 1.98 30.37; Nb 1.98 1.98 32.19; O 1.98 0.00 32.42; O 0.00 1.98 32.42; Ag 1.98 0.00 34.89; Ag 0.00 1.98 34.89; Ag 1.98 1.98 36.95; Ag 0.00 0.00 36.97; Ag 1.98 0.00 39.07; Ag 0.00 1.98 39.07"}}, "notes_on_the_results": {"doubts": ["In this stack, the film didn't keep its starting state throughout. Its polar displacements reverse part of the way across, and point inwards on both sides, so its polarisation and field are only means over two opposed domains.", "In this stack, in r²SCAN+rVV10 a band edge at a face is past the Fermi level, so carriers have spilled into the film and fill its middle. ", "In this stack, the potential in the film's middle strays 0.13 eV (rms) from a straight line, so its field and barriers are rough."]}, "run_times": ["r²SCAN+rVV10 relaxation of the film's bulk crystal in VASP (5 atoms): 540 s on 32 vCPUs (AMD EPYC).", "r²SCAN+rVV10, PBEsol, LDA, RPBE, TASK band edges of the film's bulk crystal in VASP (5 atoms): 44 s on 32 vCPUs (AMD EPYC).", "HSE06 band edges of the film's bulk crystal in VASP (5 atoms): 736 s on 32 vCPUs (AMD EPYC).", "r²SCAN+rVV10 Berry phases and PBEsol optical permittivity of the film's bulk crystal in VASP (5 atoms): 486 s on 32 vCPUs (AMD EPYC).", "r²SCAN+rVV10 relaxation of an electrode's bulk crystal in VASP (4 atoms): 285 s on 16 vCPUs (AMD EPYC).", "search for an interface's structure with the learned potential PET-MAD, 2 runs (28 atoms): 23 to 41 s each on 8 vCPUs (AMD EPYC, Intel Xeon).", "first relaxation of a capacitor with the learned potential PET-MAD, 3 runs (33 to 53 atoms): 10 to 20 s each on 8 vCPUs (Intel Xeon).", "r²SCAN+rVV10 relaxation of a capacitor in VASP, with steps from PET-MAD, 5 runs (33 to 53 atoms): 404 to 2,821 s each on 32 vCPUs (AMD EPYC).", "r²SCAN+rVV10 single point of a capacitor in VASP, with Bader charges by critic2, 3 runs (53 atoms): 264 to 347 s each on 32 vCPUs (AMD EPYC, Intel Xeon).", "PBEsol, LDA, RPBE single points of a capacitor in VASP (53 atoms): 327 s on 32 vCPUs (Intel Xeon).", "PBEsol single point of a capacitor in VASP (53 atoms): 216 s on 32 vCPUs (AMD EPYC).", "r²SCAN+rVV10 single point of a capacitor with spin in VASP (53 atoms): 884 s on 32 vCPUs (Intel Xeon).", "TASK single point of a capacitor in VASP (53 atoms): 303 s on 32 vCPUs (AMD EPYC).", "r²SCAN+rVV10 band edges and Berry phase of a crystal that repeats the film's middle in VASP (5 atoms): 87 s on 32 vCPUs (AMD EPYC)."]}